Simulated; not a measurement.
{"formula": "HgCdSe2", "space_group": "R3m", "property": "electric field gradients and quadrupole couplings", "method": {"name": "r²SCAN+rVV10", "program": "dft", "known_error": "These runs use's own PAW data, which differ from the ground state's."}, "notes": ["The gradients are for atoms at rest. Vzz is the tensor's principal value of largest size. A coupling is the size of eQVzz/h, for the isotope's tabulated quadrupole moment Q (Stone, IAEA, INDC(NDS)-0833, 2021). A site's number counts its element's sites in the structure's order.", "Spin–orbit coupling is left out, which can move the gradients at and beside Hg. In our tests it moved some heavy elements' by next to nothing, and Bi's in Bi₂Se₃ by over half.", "We haven't compared a gradient at Hg with measurement, so the known error doesn't cover it."], "caution": "Some of these results are doubtful; see the notes after them.", "values": {"sites": {"Hg": {"Vzz_1e21_V_per_m2": -0.48, "asymmetry": 0.0, "Vzz_axis": "along c (towards a neighbouring Se)", "isotope": "201Hg", "quadrupole_coupling_size_MHz": 4.46, "highest_NQR_line_MHz": 2.23}, "Cd": {"Vzz_1e21_V_per_m2": 0.58, "asymmetry": 0.0}, "Se1": {"Vzz_1e21_V_per_m2": 5.07, "asymmetry": 0.0}, "Se2": {"Vzz_1e21_V_per_m2": -5.79, "asymmetry": 0.0}}}, "structure": {"cell": {"a": 4.334, "c": 21.164}, "sites": [["Hg", "3a", 0, 0, 0], ["Cd", "3a", 0, 0, 0.4992], ["Se", "3a", 0, 0, 0.1258], ["Se", "3a", 0, 0, 0.6243]], "relaxed_in": "r²SCAN+rVV10", "starting_structure": "a calculated one from the Alexandria database"}, "ground_state": {"method": "r²SCAN+rVV10", "program": "dft", "energy_above_hull_meV_per_atom": 16, "magnetic_order": "none"}, "notes_on_the_results": {"notes": ["At Cd, Se1 and Se2, a coarser mesh of k-points may change the gradient by up to a quarter, or by 0.04 × 10²¹ V/m² where it is small.", "The remaining notes are on the crystal's structure and ground state.", "The ground state's bands, in r²SCAN+rVV10, touch or overlap only slightly, and that functional can close a real gap."]}, "run_times": {"this_property": ["r²SCAN+rVV10 single point with electric field gradients (4 atoms, 8,788 k-points): 3.5 min on 4 vCPUs (Intel Xeon).", "r²SCAN+rVV10 single point with electric field gradients on a coarser k-mesh as a check (4 atoms, 4,000 k-points): 2.0 min on 4 vCPUs (Intel Xeon).", "Together these used 22 vCPU-minutes."]}}